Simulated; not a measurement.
{"formula": "Y2AuGa3", "space_group": "Cm", "property": "Bader charges", "method": {"name": "r²SCAN, with Bader's analysis of the density", "program": "our DFT code", "known_error": "In our tests on over 100 crystals, our DFT code's and VASP's mean charges of an element differed by 0.01 e in the median, and by about 0.3 e at most, in perchlorates, where our DFT code's match a calculation with all the electrons."}, "notes": ["Sites are numbered by element in the order of the structure's list, and are given only where an element's atoms differ by 0.05 e or more.", "A Bader charge is not an oxidation state: in a salt it's usually smaller, and in an alloy it also counts how the atoms share the space.", "Our own script averages the atoms' charges, and gives any maximum of the density on a bond between two like atoms of a non-metal or metalloid to those atoms.", "Electrons between the atoms, as in an electride, count as an atom's unless the density has a maximum there.", "The values leave out spin–orbit coupling."], "caution": "The crystal's structure or ground state is in some doubt; see the notes after the results.", "structure": {"cell": {"a": 10.425, "b": 4.439, "c": 7.218, "beta": 133.01}, "sites": [["Y", "2a", 0, 0, 0], ["Y", "2a", 0.0718, 0, 0.5785], ["Au", "2a", 0.3665, 0, 0.5767], ["Ga", "2a", 0.3714, 0, 0.1712], ["Ga", "2a", 0.6942, 0, 0.3958], ["Ga", "2a", 0.6983, 0, 0.9921]], "relaxed_in": "r²SCAN", "starting_structure": "a calculated one from the Alexandria database"}, "values": {"mean_charges_e": {"Y": 1.64, "Au": -1.55, "Ga": -0.58}, "charges_of_unlike_sites_e": {"Ga1": -0.73, "Ga2": -0.37, "Ga3": -0.64}, "mean_basin_volumes_Å3": {"Y": 16.2, "Au": 27.1, "Ga": 20.9}}, "ground_state": {"method": "r²SCAN", "program": "our DFT code", "energy_above_hull_meV_per_atom": 40, "magnetic_order": "ferromagnetic", "kind_of_order_is_decided_in_this_method": false}, "notes_on_the_results": {"notes": ["The remaining notes are on the crystal's structure and ground state.", "Another structure of this formula, one built by analogy with a form of Y₂AgGa₃, in space group P3m1, lies 11 meV per atom below the crystal.", "The magnetic order is undecided, since the lowest states are too close to rank with confidence. DFT often gives a metal weak moments that the real one lacks, so this one's may not be real."]}, "run_times": {"this_property": ["Our DFT code, r²SCAN single point with Bader charges (6 atoms, 768 k-points, spin-polarised): 54 s on 16 vCPUs (AMD EPYC)."]}}